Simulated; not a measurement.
{"formula": "Ca2Ir4AlSi3", "space_group": "P-4m2", "property": "Bader charges", "method": {"name": "r²SCAN, with Bader's analysis of the density", "program": "our DFT code", "known_error": "In our tests on over 100 crystals, our DFT code's and VASP's mean charges of an element differed by 0.01 e in the median, and by about 0.3 e at most, in perchlorates, where our DFT code's match a calculation with all the electrons."}, "notes": ["Sites are numbered by element in the order of the structure's list, and are given only where an element's atoms differ by 0.05 e or more.", "A Bader charge is not an oxidation state: in a salt it's usually smaller, and in an alloy it also counts how the atoms share the space.", "Our own script averages the atoms' charges, and gives any maximum of the density on a bond between two like atoms of a non-metal or metalloid to those atoms.", "Electrons between the atoms, as in an electride, count as an atom's unless the density has a maximum there.", "The values leave out spin–orbit coupling."], "values": {"mean_charges_e": {"Ca": 1.43, "Ir": -2.01, "Al": 2.03, "Si": 1.05}, "charges_of_unlike_sites_e": {"Ir1": -1.53, "Ir2": -1.54, "Ir3": -2.48, "Si1": 0.84, "Si2": 1.15}, "mean_basin_volumes_Å3": {"Ca": 12.4, "Ir": 25.9, "Al": 5.9, "Si": 11.6}}, "structure": {"cell": {"a": 4.096, "c": 10.092}, "sites": [["Ca", "2g", 0, 0.5, 0.247], ["Ir", "1a", 0, 0, 0], ["Ir", "1b", 0.5, 0.5, 0], ["Ir", "2g", 0, 0.5, 0.6358], ["Al", "1c", 0.5, 0.5, 0.5], ["Si", "1d", 0, 0, 0.5], ["Si", "2g", 0, 0.5, 0.8757]], "relaxed_in": "r²SCAN", "starting_structure": "a calculated one from the Alexandria database"}, "ground_state": {"method": "r²SCAN", "program": "our DFT code", "energy_above_hull_meV_per_atom": 26, "magnetic_order": "none"}, "run_times": {"this_property": ["Our DFT code, r²SCAN single point with Bader charges (10 atoms, 576 k-points): 69 s on 4 vCPUs (AMD EPYC)."]}}